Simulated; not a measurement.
{"formula": "Ba2FeN2", "space_group": "C2/m", "property": "magnetocrystalline anisotropy and orbital moments", "method": {"name": "r²SCAN with spin–orbit coupling, by second variation with a local stand-in for r²SCAN's exchange–correlation kernel in the spins' response", "program": "dft", "known_error": "On insulators with first-row d³ or high-spin d⁵ ions in our tests, it missed the measured anisotropy by up to 0.35 meV per magnetic atom."}, "notes": ["Orbital moments are means over a site's atoms, within atomic spheres, in second variation, and positive where parallel to the atom's spin.", "The finest k-mesh has 2,025 points, with 122 empty bands and a smearing of 0.05 eV.", "The anisotropy is for 0 K, and includes the dipolar energy. We haven't tested the orbital moments against measurements.", "An element's sites are numbered as they come in the structure.", "The remaining notes are on the crystal's structure and ground state.", "r²SCAN can choose the wrong magnetic order, or give one to a crystal that really has none.", "r²SCAN puts the magnetic metals Cr, Fe and Co too low in energy beside many of their compounds, so this crystal's energy above the hull may be too high."], "caution": "Some of these results are doubtful; see the notes after them.", "structure": {"cell": {"a": 11.953, "b": 5.692, "c": 7.747, "beta": 126.61}, "sites": [["Ba", "4i", 0.0596, 0, 0.2939], ["Ba", "4i", 0.3147, 0, 0.9107], ["Fe", "4i", 0.3755, 0, 0.3698], ["N", "4i", 0.1929, 0, 0.1187], ["N", "4i", 0.4824, 0, 0.6699]], "relaxed_in": "r²SCAN", "starting_structure": "a calculated one from the Alexandria database"}, "values": {"anisotropy_constant_MJ_per_m3": 0.31, "anisotropy_energy_meV_per_magnetic_atom": 0.2, "easy_axis": "[1 0 −0.57]", "hard_axis": "b", "direction_is_clear_of_the_known_error": false, "orbital_moments_μB": {"spins along [1 0 −0.57]": {"Fe": 0.037, "N2": -0.003}, "spins along [0.51 0 1]": {"Fe": 0.04, "N2": 0.002}}}, "ground_state": {"method": "r²SCAN", "program": "dft", "energy_above_hull_meV_per_atom": 43, "magnetic_order": "antiferromagnetic"}, "notes_on_the_results": {"notes": ["In the calculated order, spins are opposed in all of the Fe–Fe pairs at 2.40 Å. The real crystal's pattern can be another.", "Spin–orbit coupling is added to the collinear state by second variation. In r²SCAN the spin moments within atomic spheres are Fe ±2.46, N1 ±0.09 μB. Without spin–orbit coupling, and on a rough k-mesh, the gap is about 0.3 eV.", "The easiest direction comes out as [1 0 −0.57]. Spins along [0.51 0 1] cost 0.203 meV per magnetic atom more, and along b, the hardest, 0.459. The barrier between the first two is K = 0.308 MJ/m³, to within about 0.005 from the k-points and their smearing. In our tests on insulators semilocal functionals have missed by as much as this K, so which direction is easiest is in some doubt.", "In meV per magnetic atom, the energy along [0.51 0 1] less that along [1 0 −0.57] is made of +0.189 from spin–orbit coupling in second variation and +0.014 from the dipolar fields of every atom's moment, an anion's too (without a sample's shape). Half the change in each element's spin–orbit energy is Ba +0.021, Fe +0.165, N +0.003. That splits what two elements cause together equally between them, and would add up to the first part if second order were exact.", "The remaining notes are on the crystal's structure and ground state.", "Calculated moments can open a gap as narrow as this crystal's in one that is really a metal, as r²SCAN's do in TaSe₂, though a real gap may also be wider."]}, "run_times": {"this_property": ["r²SCAN single point with force-theorem magnetic anisotropy (10 atoms, 75 k-points, spin-polarised): 1.7 min on 4 vCPUs (AMD EPYC).", "r²SCAN single point with force-theorem magnetic anisotropy, 2 runs (10 atoms, 75 k-points, spin-polarised): 2.3 min (600-point k-mesh for the non-self-consistent bands) and 6.7 min (2,025-point k-mesh for the non-self-consistent bands) on 16 vCPUs (AMD EPYC).", "pymatgen, Ewald sums of magnetic dipoles: 1 s on 4 vCPUs (AMD EPYC).", "Together these used 2.5 vCPU-hours."]}}